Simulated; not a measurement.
{"material": "amorphous SiO₂/largely crystalline HfO₂ with an oxide layer of 50% Mg and 50% W", "family": "dipole layers between amorphous silica and largely crystalline hafnia", "design": {"dopant": "Mg", "codopant": "W", "share": 50}, "added_cations_1e14_per_cm2": {"Mg": 3.63, "W": 3.63}, "method": "Learned potentials made this structure. NEP89 quenched the two films, and PET-MAD relaxed them, and then, with every mass set to 25 u, melted the middle of the stack at 5000 K, held it at 3200 K for 4.5 ps, cooled it to 1400 K in 9 ps and then to 100 K, and relaxed it. r²SCAN at 500 eV (PAW, Γ point, dipole correction) then relaxed it for up to 12 steps, towards 0.12 eV/Å. Atoms tagged 0 stayed where the potentials put them, and those tagged 2 moved as one body. The undoped stacks' and crystalline oxides' values were calculated beforehand in the DFT code, with the same PAW files. A threshold shift is the vacuum step of a blank, which is the same stack with a layer of HfO₂, less this stack's.", "check_against_measurements": "This method missed its check: for six elements, differences between mean shifts were 0.32 V off, where 0.25 was allowed and predicting no change gives 0.44. That supports a large change's direction, and not its size. The other quantities are unchecked. No measured shift was compared for W.", "limits": "There is no silicon channel, gate metal or fixed charge, and the layer was put at the interface by hand. The potentials have no explicit long-range electrostatics. PET-MAD's energies favour large dipoles more than r²SCAN's do, so it probably exaggerates differences between layers. The slab's free faces can set its gap. The melt's height is fixed by an assumed volume for each oxide, which the added thickness mostly repeats.", "note": "This is one small glass. Its step scatters from glass to glass by 0.6 to 1.2 V, depending on the layer, so only the mean of many is a prediction. A state's shares are as the DFT code divides it among the atoms, and another division would give other shares.", "zero_of_the_shifts": "The blank only adds HfO₂ to HfO₂, which should shift nothing, yet its vacuum step lies 0.26 ± 0.05 V from that of the stack with no layer, for an unknown cause. So the zero of these shifts is unsure by about that much, and those from the blank were mostly more negative than the measured ones. This layer's mean shift is negative from the blank and positive from the stack with no layer, so the calculation doesn't show which way it moves a threshold.", "threshold_shift_of_all_cells_V": {"mean": -0.218, "standard_error": 0.084, "cells": 128, "mean_from_the_stack_with_no_layer": 0.047}, "r2SCAN": {"vacuum_step_hafnia_less_silica_eV": -1.335, "slab_gap_eV": 3.099, "highest_filled_state_shares": {"Si": 0.0, "O": 0.95, "Hf": 0.04, "Mg": 0.01, "W": 0.0}, "lowest_empty_state_shares": {"Si": 0.0, "O": 0.36, "Hf": 0.06, "Mg": 0.01, "W": 0.57}, "threshold_shift_V": -0.145, "largest_force_left_eV_per_angstrom": 0.048, "dopants": {"Mg": {"effective_coordination_number": 4.73, "oxygen_bond_angstrom": 2.069, "share_of_its_oxygens_on_Si": 0.38, "share_of_its_oxygens_on_Hf": 0.67}, "W": {"effective_coordination_number": 4.42, "oxygen_bond_angstrom": 1.835, "share_of_its_oxygens_on_Si": 0.19, "share_of_its_oxygens_on_Hf": 0.67}}, "Si_O_Si_bridges": 43, "oxygens_on_one_Si": 10, "O_O_bonds": 0}, "structure_from_the_learned_potentials": {"cell_angstrom": [10.5, 10.5, 29.0], "elements": "Si O Si O O O O O O Si O O Si O O O Si O O O Si O O O Si O O O O O Si O Si Si Si Si Si Si O O O O O Si Si O O O Si O O Si O Si Si O O Si O Si O O O O Si O O O O O Si O O Hf O O O O O O O O Hf Hf O Hf O O Hf O O O O O O O O O Hf Hf Hf Hf Hf Hf Hf O Hf O O O O O Hf Hf Hf Hf O O O Hf O O O Hf O O O Hf O O O O O Hf Hf O O O O Hf O Hf O O O Mg O O O O O O W W O W Mg Mg W O O O O O O O Mg O", "tags": "001010011000010001111111000001010000111000110110110101100110010001101110211221221112112121212112221212111221111211212211222211222212122112121221111111111111111111111111", "positions_angstrom": [[4.132, 8.754, 5.734], [2.688, 8.373, 5.032], [8.987, 7.832, 13.987], [7.721, 10.191, 6.095], [5.427, 0.374, 15.377], [3.812, 10.216, 6.342], [1.936, 1.716, 5.852], [3.718, 3.023, 9.878], [6.918, 8.56, 16.56], [5.612, 3.394, 6.446], [0.353, 2.418, 7.942], [10.269, 0.332, 6.448], [8.254, 7.881, 8.269], [9.485, 2.824, 10.11], [8.756, 3.938, 7.704], [3.432, 5.638, 8.152], [9.342, 2.672, 8.536], [1.463, 1.651, 10.548], [2.251, 8.757, 12.295], [5.291, 5.084, 10.288], [3.03, 7.545, 11.597], [3.219, 7.691, 14.709], [4.083, 5.293, 14.42], [1.307, 6.02, 9.426], [0.407, 1.832, 6.404], [3.043, 1.366, 8.122], [9.001, 9.326, 8.252], [4.945, 4.82, 6.023], [0.233, 7.231, 5.354], [0.044, 7.508, 14.19], [9.237, 6.753, 5.792], [3.229, 7.722, 9.97], [8.638, 3.799, 6.078], [2.546, 6.866, 8.777], [3.883, 5.871, 6.597], [1.753, 7.31, 5.879], [0.963, 5.647, 10.95], [4.671, 3.857, 13.89], [3.628, 0.426, 10.63], [9.83, 2.774, 5.577], [2.514, 5.866, 5.702], [5.71, 3.415, 8.05], [9.194, 4.101, 15.687], [0.273, 2.653, 11.08], [7.04, 8.724, 5.876], [3.498, 5.998, 17.957], [8.32, 6.851, 15.164], [8.46, 1.379, 8.058], [5.187, 3.592, 9.561], [6.388, 3.008, 10.569], [4.424, 7.41, 6.622], [8.505, 6.693, 11.204], [5.634, 8.903, 5.072], [4.37, 6.886, 13.988], [6.376, 4.45, 11.362], [9.16, 6.843, 7.415], [8.917, 5.226, 5.364], [3.005, 1.561, 9.743], [8.057, 7.389, 9.804], [3.354, 1.25, 6.553], [6.888, 8.104, 7.398], [10.057, 6.345, 11.235], [7.098, 3.296, 5.781], [4.581, 2.198, 6.042], [8.854, 0.055, 7.208], [10.127, 2.093, 12.474], [7.687, 1.05, 13.899], [1.863, 7.658, 7.499], [7.718, 5.301, 11.425], [4.42, 7.184, 12.391], [6.808, 7.076, 15.824], [8.114, 7.74, 5.129], [9.201, 1.668, 23.914], [1.596, 8.799, 14.502], [5.842, 4.235, 12.873], [6.392, 1.666, 23.964], [9.202, 5.171, 23.911], [8.101, 0.022, 18.169], [1.462, 3.417, 22.152], [3.957, 8.667, 23.915], [5.42, 5.148, 20.174], [2.957, 0.152, 14.058], [7.431, 0.08, 15.713], [10.496, 10.415, 23.54], [8.15, 3.456, 18.322], [4.117, 3.467, 19.881], [3.952, 1.673, 23.91], [9.481, 1.184, 15.685], [7.829, 1.668, 22.441], [2.882, 10.485, 18.365], [3.993, 6.916, 21.955], [8.097, 8.625, 20.195], [9.208, 8.669, 23.914], [5.32, 8.806, 20.147], [0.289, 4.894, 19.622], [3.949, 5.171, 23.915], [6.391, 5.166, 23.965], [3.987, 3.424, 21.955], [6.715, 1.757, 18.663], [5.246, 6.918, 23.54], [6.905, 5.236, 18.724], [2.58, 5.169, 22.439], [9.557, 3.294, 19.898], [9.737, 6.849, 19.817], [6.758, 8.888, 18.715], [6.712, 3.418, 22.151], [10.499, 6.918, 23.536], [8.846, 10.286, 11.664], [5.323, 1.802, 20.101], [8.033, 1.681, 20.244], [1.069, 6.954, 18.702], [9.238, 3.416, 21.957], [4.311, 6.934, 19.897], [9.501, 10.47, 19.776], [7.829, 5.168, 22.44], [1.516, 9.022, 18.41], [9.241, 10.416, 21.956], [1.142, 5.168, 23.962], [2.958, 1.711, 16.297], [4.15, 0.017, 19.851], [1.142, 1.667, 23.968], [6.398, 8.669, 23.966], [6.715, 10.417, 22.148], [5.241, 3.418, 23.538], [5.831, 7.262, 14.561], [0.413, 10.278, 13.546], [6.717, 6.919, 22.154], [5.249, 10.416, 23.539], [1.465, 10.418, 22.152], [3.992, 10.414, 21.957], [5.971, 7.027, 18.637], [9.242, 6.919, 21.954], [8.736, 6.483, 18.108], [2.584, 8.669, 22.44], [2.578, 1.668, 22.441], [2.864, 1.724, 20.341], [2.85, 5.275, 20.301], [1.468, 6.92, 22.146], [8.222, 5.182, 20.316], [10.492, 3.416, 23.541], [0.306, 0.072, 18.276], [7.833, 8.668, 22.442], [1.148, 8.666, 23.963], [2.855, 8.541, 20.139], [0.052, 8.727, 19.957], [1.594, 1.604, 18.661], [2.57, 3.5, 18.431], [5.525, 3.585, 18.224], [1.364, 8.765, 16.431], [10.461, 2.734, 17.825], [3.684, 2.628, 13.433], [0.917, 4.087, 11.313], [1.831, 5.239, 18.363], [3.958, 1.379, 14.952], [5.62, 0.058, 18.315], [9.285, 0.531, 13.117], [9.707, 5.957, 16.354], [4.749, 4.613, 16.641], [9.098, 2.648, 16.647], [0.105, 1.686, 20.201], [5.062, 3.151, 15.31], [8.6, 9.356, 14.427], [1.002, 5.171, 16.809], [8.29, 7.578, 12.552], [2.133, 6.217, 11.886], [7.275, 1.945, 16.604], [2.399, 0.16, 12.067], [6.443, 5.691, 16.589]]}, "structure_after_r2SCAN": {"cell_angstrom": [10.5, 10.5, 29.0], "elements": "Si O Si O O O O O O Si O O Si O O O Si O O O Si O O O Si O O O O O Si O Si Si Si Si Si Si O O O O O Si Si O O O Si O O Si O Si Si O O Si O Si O O O O Si O O O O O Si O O Hf O O O O O O O O Hf Hf O Hf O O Hf O O O O O O O O O Hf Hf Hf Hf Hf Hf Hf O Hf O O O O O Hf Hf Hf Hf O O O Hf O O O Hf O O O Hf O O O O O Hf Hf O O O O Hf O Hf O O O Mg O O O O O O W W O W Mg Mg W O O O O O O O Mg O", "tags": "001010011000010001111111000001010000111000110110110101100110010001101110211221221112112121212112221212111221111211212211222211222212122112121221111111111111111111111111", "positions_angstrom": [[4.132, 8.754, 5.734], [2.688, 8.373, 5.032], [9.068, 8.102, 13.91], [7.721, 10.191, 6.095], [5.511, 0.674, 15.291], [3.812, 10.216, 6.342], [1.936, 1.716, 5.852], [3.786, 3.057, 9.885], [7.014, 8.926, 16.421], [5.612, 3.394, 6.446], [0.353, 2.418, 7.942], [10.269, 0.332, 6.448], [8.254, 7.881, 8.269], [9.516, 2.882, 10.102], [8.756, 3.938, 7.704], [3.432, 5.638, 8.152], [9.342, 2.672, 8.536], [1.497, 1.756, 10.525], [2.298, 8.85, 12.225], [5.37, 5.161, 10.229], [3.092, 7.646, 11.539], [3.268, 7.874, 14.639], [4.229, 5.532, 14.388], [1.297, 6.074, 9.434], [0.407, 1.832, 6.404], [3.043, 1.366, 8.122], [9.001, 9.326, 8.252], [4.945, 4.82, 6.023], [0.233, 7.231, 5.354], [0.1, 7.695, 14.214], [9.237, 6.753, 5.792], [3.262, 7.763, 9.913], [8.638, 3.799, 6.078], [2.546, 6.866, 8.777], [3.883, 5.871, 6.597], [1.753, 7.31, 5.879], [1.014, 5.752, 10.976], [4.755, 4.076, 13.834], [3.628, 0.465, 10.625], [9.83, 2.774, 5.577], [2.514, 5.866, 5.702], [5.71, 3.415, 8.05], [9.38, 4.515, 15.457], [0.325, 2.773, 11.049], [7.04, 8.724, 5.876], [3.673, 6.478, 17.791], [8.354, 7.162, 15.058], [8.46, 1.379, 8.058], [5.245, 3.64, 9.565], [6.474, 3.107, 10.565], [4.424, 7.41, 6.622], [8.583, 6.814, 11.215], [5.634, 8.903, 5.072], [4.454, 7.122, 13.919], [6.467, 4.572, 11.315], [9.16, 6.843, 7.415], [8.917, 5.226, 5.364], [3.045, 1.61, 9.732], [8.088, 7.425, 9.805], [3.354, 1.25, 6.553], [6.888, 8.104, 7.398], [10.136, 6.48, 11.304], [7.098, 3.296, 5.781], [4.581, 2.198, 6.042], [8.854, 0.055, 7.208], [10.223, 2.311, 12.489], [7.752, 1.28, 13.77], [1.863, 7.658, 7.499], [7.81, 5.417, 11.435], [4.498, 7.337, 12.314], [6.872, 7.439, 15.712], [8.114, 7.74, 5.129], [9.382, 2.118, 23.714], [1.682, 9.013, 14.404], [5.931, 4.418, 12.824], [6.573, 2.116, 23.765], [9.383, 5.621, 23.712], [8.27, 0.414, 17.925], [1.643, 3.867, 21.953], [4.138, 9.117, 23.716], [5.598, 5.569, 19.989], [3.046, 0.337, 13.966], [7.529, 0.436, 15.625], [10.677, 10.865, 23.341], [8.322, 3.88, 18.101], [4.288, 3.884, 19.698], [4.133, 2.123, 23.71], [9.651, 1.602, 15.427], [8.01, 2.118, 22.242], [3.059, 10.884, 18.185], [4.174, 7.366, 21.756], [8.269, 9.092, 20.018], [9.388, 9.119, 23.715], [5.491, 9.247, 19.971], [0.479, 5.3, 19.419], [4.13, 5.621, 23.716], [6.572, 5.616, 23.766], [4.168, 3.874, 21.756], [6.871, 2.2, 18.477], [5.427, 7.368, 23.341], [7.072, 5.647, 18.547], [2.761, 5.619, 22.24], [9.734, 3.722, 19.688], [9.917, 7.264, 19.616], [6.927, 9.316, 18.559], [6.893, 3.868, 21.952], [10.68, 7.368, 23.337], [8.924, 10.574, 11.546], [5.504, 2.23, 19.932], [8.211, 2.111, 20.029], [1.264, 7.38, 18.576], [9.419, 3.866, 21.758], [4.494, 7.366, 19.713], [9.671, 10.908, 19.568], [8.01, 5.618, 22.241], [1.675, 9.447, 18.262], [9.422, 10.866, 21.757], [1.323, 5.618, 23.763], [2.988, 1.975, 16.16], [4.329, 0.448, 19.659], [1.322, 2.117, 23.769], [6.579, 9.119, 23.767], [6.896, 10.867, 21.949], [5.422, 3.868, 23.339], [5.881, 7.622, 14.464], [0.526, 10.438, 13.35], [6.898, 7.369, 21.955], [5.43, 10.866, 23.34], [1.646, 10.868, 21.953], [4.172, 10.864, 21.758], [6.18, 7.453, 18.506], [9.422, 7.369, 21.755], [8.942, 6.913, 17.902], [2.765, 9.119, 22.242], [2.759, 2.118, 22.242], [3.033, 2.175, 20.124], [3.032, 5.696, 20.109], [1.649, 7.37, 21.947], [8.414, 5.621, 20.116], [10.673, 3.866, 23.342], [0.479, 0.505, 18.083], [8.014, 9.118, 22.243], [1.329, 9.116, 23.764], [3.032, 8.98, 19.97], [0.212, 9.165, 19.772], [1.774, 2.035, 18.423], [2.777, 3.947, 18.191], [5.691, 3.982, 18.061], [1.451, 9.095, 16.313], [10.619, 3.143, 17.593], [3.746, 2.874, 13.354], [0.974, 4.194, 11.289], [2.021, 5.685, 18.18], [4.007, 1.608, 14.84], [5.796, 0.496, 18.136], [9.362, 0.74, 13.038], [9.937, 6.403, 16.095], [4.858, 4.935, 16.49], [9.266, 3.055, 16.407], [0.284, 2.129, 19.997], [5.132, 3.375, 15.248], [8.746, 9.645, 14.343], [1.211, 5.632, 16.616], [8.38, 7.816, 12.48], [2.224, 6.305, 11.869], [7.443, 2.341, 16.404], [2.324, 0.263, 12.006], [6.51, 6.06, 16.476]]}, "run_times": ["melt and quench of 2 cells with the learned potential PET-MAD, 64 runs (168 atoms): 2,163 to 6,279 s each on 4 vCPUs (AMD EPYC, Intel Xeon).", "r²SCAN relaxation, 128 runs (168 atoms): 108 to 1,215 s each on 16 vCPUs (AMD EPYC, Intel Xeon).", "HSE06 single point, 4 runs (168 atoms): 489 to 774 s each on 16 vCPUs (AMD EPYC)."]}